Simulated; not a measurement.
{"formula": "Cs2CoBr2F2", "space_group": "C2/m", "property": "relaxed structure and formation energy", "method": {"name": "r²SCAN+U+rVV10 (U = 2.3 eV on Co)", "program": "dft", "known_error": "On oxides and halides with a U in our tests, it missed measured formation enthalpies by 0.03 eV per atom and volumes by 2% on average. Its competing phases and elements may have used any of our builds. Put on one zero, their energies agreed within 0.13 meV per atom in nine of ten, but about one magnetic run in fifty ended in another state."}, "notes": ["A learned potential took the relaxation's first steps, and DFT finished it. No distortion of lower symmetry was looked for, except any that an order of spins or orbitals brings, so the crystal may be unstable against one.", "The hull is built from a list of measured and predicted phases of these elements, in the same method. Most of those were relaxed by a learned potential and then loosely by DFT, which in a few left the potential's cell as it was.", "The energies of the metals with a U, and of O₂, F₂ and Cl₂, each have a shift that is fitted to measured formation enthalpies.", "In our tests on fluorides of Cr and Co, the method favoured the metal's higher valence by about 0.2 eV per metal atom, which bears on the energy above the hull.", "The formation energy is relative to bcc Cs, Co's fitted energy, solid Br₂ and F₂'s fitted energy.", "Our list of phases has no other structure of this formula, so none was compared.", "In our tests on five chlorides and bromides, the gap in r²SCAN with a U was up to 1.5 eV too narrow. We have tested no fluoride, whose gap may be several eV too narrow.", "r²SCAN+U+rVV10 can choose the wrong magnetic order, or give one to a crystal that really has none."], "caution": "Some of these results are doubtful; see the notes after them.", "structure": {"cell": {"a": 13.491, "b": 4.124, "c": 7.806, "beta": 119.9}, "sites": [["Cs", "4i", 0.1826, 0, 0.7145], ["Co", "2a", 0, 0, 0], ["Br", "4i", 0.4606, 0, 0.7399], ["F", "4i", 0.1567, 0, 0.0647]], "relaxed_in": "r²SCAN+U+rVV10 (U = 2.3 eV on Co)", "before_relaxation": {"source": "a calculated one from the Alexandria database", "space_group": "C2/m", "cell": {"a": 13.781, "b": 4.195, "c": 8.018, "beta": 119.61}, "sites": [["Cs", "4i", 0.184, 0, 0.7178], ["Co", "2a", 0, 0, 0], ["Br", "4i", 0.4591, 0, 0.7403], ["F", "4i", 0.1551, 0, 0.0653]]}}, "values": {"formation_energy_eV_per_atom": -2.108, "energy_above_hull_meV_per_atom": 72, "band_gap_eV": 3.55, "gap_is_direct": false, "least_direct_gap_eV": 3.58, "density_g_per_cm3": 4.61, "volume_Å3_per_atom": 26.9, "magnetic_order": "ferromagnetic", "kind_of_order_is_decided_in_this_method": false, "net_moment_μB_per_formula_unit": 3.0, "dimensions_of_bonding": 3, "is_polar": false, "nearest_neighbours_Å": {"Co–F": 1.91, "Co–Br": 2.75, "Cs–F": 2.86}, "neighbours": {"Cs": "3 F (2 at 2.86 and 1 at 2.92 Å) and 5 Br (1 at 3.65, 2 at 3.71 and 2 at 3.72 Å)", "Co": "2 F at 1.91 Å (180° apart) and 4 Br at 2.75 Å [CoF₂Br₄ octahedron, angles 83 to 97°]", "Br": "2 Co at 2.75 Å (97° apart) and 5 Cs (1 at 3.65, 2 at 3.71 and 2 at 3.72 Å)", "F": "1 Co at 1.91 Å and 3 Cs (2 at 2.86 and 1 at 2.92 Å)"}, "lowest_mixture_of_other_formulas": [{"formula": "CsBr", "space_group": "Pm-3m", "share_of_atoms": 0.571, "formation_energy_eV_per_atom": -2.06, "structure_is_from": "the Materials Project"}, {"formula": "CoF2", "space_group": "P4_2/mnm", "share_of_atoms": 0.429, "formation_energy_eV_per_atom": -2.341, "structure_is_from": "the Materials Project"}], "energy_above_that_mixture_meV_per_atom": 72}, "notes_on_the_results": {"notes": ["Another state ties with parallel spins, which are shown by convention.", "Through its 4 Br and 2 F, Co shares edges with 2 Co. That count leaves out Cs.", "The magnetic order is undecided, since the lowest states are too close to rank with confidence.", "Occupations of the d shells' natural orbitals, out of 1 for each spin, with U = 2.3 eV on Co: Co, majority 1.00 × 4, 0.98 and minority 1.00, 0.99, 0.14, 0.08, 0.04.", "The electrons with a U may settle in several states, and this is the lowest that a search found in this cell.", "The band gap is indirect, from a point near k = (0, 0.47, 0) to the zone-boundary point k = (1, 0, 0). Both edges of the gap belong to the minority spin. The least direct gap within one spin lies at a point near k = (0, 0.46, 0). Here k is in the reciprocal axes of the conventional cell."]}, "run_times": {"relaxation_and_ground_state": ["The learned potential PET-OMat, first guess at the structure, which DFT may not use (7 atoms): 10 s on 4 vCPUs (Intel Xeon).", "r²SCAN+U+rVV10 single point, 11 runs: from 8 s (7 atoms, 48 k-points, light settings) to 31 s (7 atoms, 72 k-points, spin-polarised, light settings) on 4 vCPUs (Intel Xeon), summing to 3.8 min.", "r²SCAN+U+rVV10 single point, 6 runs (spin-polarised): from 8 s (14 atoms, 36 k-points, light settings) to 21 s (7 atoms, 240 k-points) on 16 vCPUs (Intel Xeon), summing to 89 s.", "r²SCAN+U+rVV10 search for the lowest filling of the orbitals, 2 runs (7 atoms, 16 k-points, spin-polarised, light settings): 20 to 63 s each on 4 vCPUs (Intel Xeon).", "r²SCAN+U+rVV10 relaxation (7 atoms, 48 k-points, spin-polarised, 5 steps): 17 s on 16 vCPUs (Intel Xeon).", "r²SCAN+U+rVV10 single point with band energies, 2 runs (7 atoms, 240 k-points, spin-polarised): 14 s (bands at 106 k-points) and 17 s (bands at 22 k-points) on 16 vCPUs (Intel Xeon).", "Together these used 58 vCPU-minutes."]}}